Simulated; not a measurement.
{"film": "amorphous Ga–Zn oxide (Ga:Zn = 5:1)", "defect": "an oxygen vacancy", "method": "Plane-wave PAW DFT in VASP 6.6.1, with the potentials In_d, Ga_d_GW, Zn, O and H, at 450 eV, in a periodic amorphous cell of about 72 metal atoms, made self-consistent at the one k-point (¼, ¼, ¼). Each run begins with a rough one in PBEsol, which in a charged cell gives a BRMIX warning, as it starts from neutral atoms. Every run is a single point at a structure that r²SCAN relaxed in our DFT code, in a cell that a learned potential had quenched. A defect's structure is a minimum from a search about one site. It needn't be the lowest there, nor its charge the stable one. The cell has one defect for about 100 O, and a uniform background cancels any charge. Its O are matched to the perfect film's by the least movement, which also names any vacant site, and a distance from the defect is from the nearest of that site and its H. r²SCAN and LAK are meta-GGAs, and HSE06 is a screened hybrid. A quadrupole coupling, as NMR sees it, is C_Q = eQV_zz/h, where V_zz is the largest principal value in size of the electric field gradient at the nucleus, with the atoms at rest and no spin. η is that tensor's asymmetry, from 0 to 1, and near 1 the sign of C_Q means little. Q is 2.85783 for ²H, −25.58 for ¹⁷O, 772 for ¹¹⁵In, 107 for ⁷¹Ga and 122 for ⁶⁷Zn, in mb (Pyykkö, Mol. Phys. 116, 1328, 2018), the last good to 8%. The cores are frozen, so their polarisation is left out. The atoms described are any H, any hydroxyl's O, the nearest metal to any H on metal and, where electrons are trapped, the nearby metal or pair of metals whose spheres gain most s electrons in r²SCAN. Beside an H, those must also match the metals that hold the electrons in our DFT code. If that leaves no O or no metal, the most changed one is added, which is that within 4 Å whose 1s level the defect moves most, up or down. In, Ga and Zn count as bonded to O within 2.65, 2.35 and 2.5 Å, and to H within 2.45, 2.2 and 2.25, and H to O within 1.3.", "film's_making": "The film is modelled by 8 cubic, periodic and stoichiometric cells of 174 atoms, with no surface and no hydrogen of their own. A learned potential cooled each from a melt, at 10 K/ps from 1,900 to 700 K, at no pressure. r²SCAN relaxed the cells to zero pressure, though a cube keeps a shear stress of about 1 GPa, and aged them: it put a vacancy (neutral, and +2) or a proton at each O, or a hydride beside each metal atom, relaxed, undid that and relaxed again, and kept any form that was over 0.04 eV lower with no O–O or metal–metal bond. A wider search can still find lower ones. A sputtered or ALD film isn't made so, and its structure may differ.", "known_errors": "Against PySCF's r²SCAN with all electrons in 11 small molecules, the gradients at In, Ga and Zn were on average 10 to 12% too small with the usual potentials, and 2 to 4% with semicore ones, which free the next s and p shells. With either they were about 4% too small at O, and 3% too large at H. In four cells of amorphous InGaZnO₄, semicore potentials raised In's by 10%, Ga's by 9% and Zn's by 4%. No value here is corrected for that. In five defects' cells with the usual potentials, a cutoff of 600 eV or four k-points moved an element's in r²SCAN by under 1% on average. No larger cell was tried, and no second code has repeated a film.", "lab_check": "Against seven measured couplings of Zn, Ga and O in crystalline oxides and hydroxides, r²SCAN's median miss was 20%, which misses our bar of 15%, LAK's 20% and HSE06's 18%. r²SCAN's were 20 to 26% too small at three Ga, 43% at the one Zn, and up to 17% too large at three O. With semicore potentials, which we tried afterwards, its median miss was 18%. We found none at In or H, or in a film.", "series": "Quadrupole couplings: oxygen vacancies in amorphous Ga–Zn oxide (Ga:Zn = 5:1)", "cell": {"name": "cell 5, site 133", "atoms_with_no_defect": "Ga60 Zn12 O102", "side_Å": 12.83, "film's_density_g/cm³": 5.2}, "charge": "0", "metals_about_the_vacant_site_in_the_perfect_film": "Ga2Zn", "atoms_within_4_Å_of_the_defect_or_described_below,_by_their_numbers_in_this_cell,_xyz_in_Å": "the vacant site: 0.00 0.00 0.00; Ga 4: 0.59 -0.36 -1.00; Ga 56: -0.54 1.46 0.33; O 116: 0.70 -2.12 -0.47; Zn 69: -0.76 -2.32 0.72; O 97: -0.66 -0.42 -2.43; O 159: 1.65 1.32 1.62; O 96: 2.56 -0.07 -0.82; O 162: -1.46 1.25 2.03; O 111: -2.04 1.89 -0.99; Ga 43: 2.90 0.08 1.03; O 91: 0.19 3.23 0.41; Ga 11: -1.58 1.14 -2.64; O 155: -0.56 -2.06 2.56; O 123: 2.41 -1.39 1.98; O 121: -2.65 -2.25 0.22; Zn 68: 2.48 -2.64 0.33; Ga 17: 2.04 2.92 0.79; Ga 36: 1.13 -1.80 3.19", "nuclei": [{"nucleus": "¹⁷O of atom 123", "is": "the most changed O within 4 Å", "neighbours_(and_how_many_O_each_metal_has)": "Ga at 1.81 Å (4 O), Ga at 1.82 Å (4 O), Zn at 2.07 Å (4 O)", "from_the_defect_Å": 3.41, "in_the_perfect_film": "Ga at 1.83 Å (4 O), Ga at 1.84 Å (4 O), Zn at 2.00 Å (4 O)", "moved_from_there_Å": 0.08, "in_the_perfect_film_in_r²SCAN": {"C_Q_MHz": -5.32, "η": 0.85}, "C_Q_MHz": {"r²SCAN": -5.54, "LAK": -5.25, "HSE06": -5.74}, "η": {"r²SCAN": 0.68, "LAK": 0.63, "HSE06": 0.68}}, {"nucleus": "⁷¹Ga of atom 56", "is": "a metal with a share of the trapped electrons", "neighbours": "O at 1.92, 1.95 and 2.04 Å; nearest metal Ga at 2.52 Å", "from_the_defect_Å": 1.59, "in_the_perfect_film": "O at 1.81, 1.88, 1.89 and 1.96 Å; nearest metal Ga at 3.03 Å", "moved_from_there_Å": 0.24, "s_electrons_gained_in_r²SCAN": 0.13, "in_the_perfect_film_in_r²SCAN": {"C_Q_MHz": -19.0, "η": 0.81}, "C_Q_MHz": {"r²SCAN": -26.1, "LAK": -27.6, "HSE06": -27.1}, "η": {"r²SCAN": 0.47, "LAK": 0.46, "HSE06": 0.47}}, {"nucleus": "⁷¹Ga of atom 4", "is": "a metal with a share of the trapped electrons", "neighbours": "O at 1.84, 1.91 and 2.00 Å; nearest metal Ga at 2.52 Å", "from_the_defect_Å": 1.21, "in_the_perfect_film": "O at 1.88, 1.91, 1.92, 1.99 and 2.04 Å; nearest metal Zn at 2.75 Å", "moved_from_there_Å": 0.81, "s_electrons_gained_in_r²SCAN": 0.12, "in_the_perfect_film_in_r²SCAN": {"C_Q_MHz": 14.0, "η": 0.58}, "C_Q_MHz": {"r²SCAN": 25.5, "LAK": 25.8, "HSE06": 26.3}, "η": {"r²SCAN": 0.89, "LAK": 0.94, "HSE06": 0.9}}], "other_atoms_within_4_Å": {"columns": "the atom (and its neighbours), its distance from the defect in Å, C_Q in MHz in the perfect film in r²SCAN, the same here in r²SCAN, LAK and HSE06, and η here in r²SCAN", "rows": ["O 116 (GaZn2, was Ga2Zn2) 2.28 -3.16 3.93 3.68 4.08 0.27", "Zn 69 (4 O) 2.54 18.0 36.0 36.6 36.6 0.45", "O 97 (Ga2Zn) 2.55 4.80 4.94 4.60 5.11 0.35", "O 159 (Ga2Zn) 2.66 3.60 -2.82 -2.71 -2.92 0.87", "O 96 (Ga3) 2.69 5.72 5.99 5.72 6.12 0.39", "O 162 (Ga3) 2.80 5.85 6.27 5.90 6.44 0.27", "O 111 (Ga3) 2.95 5.84 5.38 4.94 5.62 0.33", "Ga 43 (4 O) 3.08 19.1 -15.0 -15.1 -15.6 0.71", "O 91 (Ga3) 3.26 6.08 5.77 5.31 6.02 0.39", "Ga 11 (4 O) 3.28 17.5 17.0 17.0 17.6 0.20", "O 155 (GaZn2) 3.33 5.00 5.01 4.60 5.19 0.46", "O 121 (Ga2Zn) 3.49 5.73 5.59 5.16 5.81 0.31", "Zn 68 (4 O) 3.64 -26.0 -16.2 -16.5 -16.9 0.59", "Ga 17 (4 O) 3.65 -24.5 -22.3 -22.2 -23.2 0.69", "Ga 36 (4 O) 3.83 9.8 -12.2 -12.2 -12.7 0.66"]}, "run_times": ["r²SCAN ground state, with core levels and field gradients, in VASP, 2 runs (173 to 174 atoms): 496 to 597 s each on 16 vCPUs (Intel Xeon).", "LAK ground state, with core levels and field gradients, in VASP (173 atoms): 754 s on 16 vCPUs (Intel Xeon).", "HSE06 ground state, with core levels and field gradients, in VASP (173 atoms): 3,516 s on 16 vCPUs (AMD EPYC)."]}